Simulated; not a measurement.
{"material": "amorphous Sn₇₄Zn₁₇Ge₉ oxide", "family": "amorphous oxide semiconductors", "design": {"base": "Sn", "second": "Zn", "second_percent": 17, "third": "Ge", "third_percent": 9, "fourth": null, "fourth_percent": 0}, "nominal_atomic_percent": {"Ge": 3.18, "O": 64.66, "Sn": 26.15, "Zn": 6.01}, "method": "One cell of this glass, which learned potentials quenched from the melt and DFT then relaxed. One cell's values scatter about the glass's. Springs kept the hot anions from pairing. So fast a quench leaves more disorder than a real glass has, and the composition may really crystallise or unmix. VASP then calculated the cells in r²SCAN+rVV10 at one k-point, without spin. A cell counts as relaxed if no force is over 0.15 eV/Å. A learned potential proposes how the ions follow a strain or a field, and directions in which it slides are pinned. That can leave one cell's modulus a fifth too high. The moduli are Voigt's averages, an upper bound. Neighbours are counted within 1.32 times the cation's usual distance to its three nearest anions, and their means are over the cations. The mean bond length averages each kind of bond's median. The formation energy is from the elements' crystals and molecules, whose runs had their own cutoff and k-meshes, with no correction. The electrons' responses are plain r²SCAN's. ε∞ is from our DFT code, by perturbation theory on a 3×3×3 mesh, with the cells as VASP had relaxed them. The ions' part of κ is VASP's, with Born charges from a finite field at one k-point. The spectrum is VASP's, of independent electrons on a 3×3×3 mesh, with the empty bands raised by HSE06's shift. Tauc's line is fitted where α is 30,000 to 200,000 per cm, and no gap is given where it ends well below the cells' lowest transitions. The index is at 633 nm, from our DFT code's ε∞, with that spectrum's dispersion.", "check_against_measurements": {"summary": "Against measurements on dense films and bulk glasses of oxides and oxynitrides, this method's mean error, and its root-mean-square error in a change, were: density 1% low and 5% (45 cases); Young's modulus 18% low and 21% (29 cases); index 1% high and 3% (34 cases); dielectric constant κ 3% low and 37% (76 cases); Tauc gap 13% low and 23% (31 cases, and 1 with no value). Over amorphous materials of all sorts, they were 1% high and 2% for 50 bond lengths, and 1% high and 13% for 53 coordination numbers. No formation energy or thermal conductivity was compared. Those cases had ε∞ from VASP's finite field at one k-point, so the index and κ with our DFT code's ε∞ haven't been compared with measurements.", "properties": {"density": {"bar": "met", "least_change_taken_as_resolved": "12%"}, "Young's modulus": {"bar": "missed, with an error in a change of 21% (23% among films), against a bar of 11% and 64% for predicting no change", "least_change_taken_as_resolved": "26%"}, "refractive index": {"bar": "missed, with an error in a change of 4.1% among films, against a bar of 3.5% and 19% for predicting no change", "least_change_taken_as_resolved": "7%"}, "dielectric constant κ": {"bar": "missed, with an error in a change of 37% (45% among films), against a bar of 15% and 90% for predicting no change", "least_change_taken_as_resolved": "57%"}, "mean bond length": {"bar": "missed, with an error in a change of 2.7% among films, against a bar of 2% and 22% for predicting no change", "least_change_taken_as_resolved": "4%"}, "mean coordination number": {"bar": "missed, with an error in a change of 13% (15% among films), against a bar of 10% and 69% for predicting no change", "least_change_taken_as_resolved": "17%"}}}, "atoms_in_the_cell": {"Ge": 3, "O": 64, "Sn": 26, "Zn": 6}, "density_g_per_cm3": 6.21, "youngs_modulus_gpa": 107.731, "mean_coordination": 5.571, "mean_bond_length_angstrom": 2.039, "formation_energy_ev_per_atom": -1.703, "static_dielectric_constant": 14.919, "refractive_index": 2.095, "bulk_modulus_gpa": 102.145, "shear_modulus_gpa": 40.677, "electronic_dielectric_constant": 4.17, "hse06_gap_between_levels_at_gamma_ev": 2.16, "failures": [], "structure_from_the_learned_potential": {"cubic_cell_side_angstrom": 10.824, "positions_angstrom": {"Ge": [[2.596, 2.564, 2.596], [5.476, 8.32, 4.784], [7.321, 3.496, 3.529]], "O": [[9.036, 6.648, 2.165], [0.878, 7.918, 0.896], [9.951, 10.163, 10.511], [6.852, 0.321, 2.078], [10.693, 5.077, 4.702], [2.455, 7.835, 9.635], [9.848, 1.267, 1.534], [6.829, 9.205, 5.929], [8.665, 7.518, 9.931], [7.378, 6.606, 7.933], [7.485, 5.072, 4.161], [2.977, 5.108, 4.584], [10.188, 10.203, 7.4], [2.093, 6.955, 6.591], [2.013, 4.752, 9.582], [7.071, 3.372, 1.804], [5.253, 8.858, 8.481], [0.134, 7.61, 3.76], [7.741, 1.066, 7.461], [3.966, 3.764, 6.756], [2.171, 1.331, 6.297], [1.287, 4.327, 7.012], [9.485, 9.419, 4.899], [9.824, 3.795, 9.258], [9.255, 4.963, 6.985], [9.945, 4.041, 2.126], [4.563, 1.36, 1.244], [3.363, 1.376, 3.723], [6.704, 8.308, 3.288], [1.494, 10.248, 1.902], [1.349, 3.028, 3.811], [1.584, 5.4, 1.925], [8.678, 2.562, 4.245], [10.748, 0.689, 4.089], [4.76, 0.809, 6.638], [3.363, 7.012, 1.116], [5.976, 2.49, 4.233], [4.473, 9.444, 0.953], [5.865, 6.796, 10.757], [8.556, 7.099, 5.438], [5.012, 3.837, 10.08], [10.207, 7.304, 7.625], [0.059, 1.4, 9.407], [7.702, 0.869, 10.356], [2.667, 9.934, 7.551], [10.361, 2.119, 6.91], [5.495, 5.737, 2.179], [4.148, 8.726, 5.98], [6.908, 3.747, 6.685], [10.494, 5.875, 10.568], [1.457, 2.231, 1.311], [2.33, 10.718, 10.277], [4.265, 7.686, 3.435], [7.873, 9.462, 8.342], [7.865, 4.853, 10.371], [5.14, 0.58, 9.147], [9.442, 9.311, 2.257], [5.674, 6.645, 5.517], [4.285, 6.182, 8.005], [4.922, 10.202, 4.176], [6.927, 9.268, 0.295], [1.525, 9.814, 5.089], [2.586, 2.488, 8.846], [3.767, 3.76, 2.199]], "Sn": [[5.42, 7.768, 1.682], [0.36, 9.569, 3.446], [2.564, 8.97, 0.554], [9.086, 5.782, 8.924], [3.76, 4.348, 8.683], [0.668, 0.654, 0.386], [3.505, 5.699, 2.798], [0.348, 0.486, 6.051], [1.636, 6.229, 10.823], [7.338, 5.614, 6.108], [5.261, 1.032, 3.073], [6.177, 4.735, 0.551], [6.805, 7.928, 9.419], [8.655, 7.96, 3.639], [5.744, 0.19, 0.188], [3.347, 7.993, 7.821], [3.215, 0.674, 8.571], [0.642, 3.128, 8.449], [9.097, 0.399, 8.855], [0.321, 6.004, 6.364], [8.496, 10.62, 1.088], [3.359, 10.581, 5.467], [6.233, 10.459, 7.435], [8.922, 8.655, 6.713], [10.354, 2.411, 3.158], [10.718, 5.766, 2.89]], "Zn": [[3.929, 5.831, 6.036], [9.435, 4.06, 0.333], [8.62, 2.889, 6.576], [5.434, 2.672, 6.164], [2.284, 3.435, 5.55], [9.804, 7.702, 0.571]]}}, "structure_relaxed_by_dft": {"cubic_cell_side_angstrom": 10.807, "positions_angstrom": {"Ge": [[2.6, 2.552, 2.578], [5.462, 8.316, 4.775], [7.31, 3.48, 3.519]], "O": [[9.023, 6.644, 2.163], [0.879, 7.922, 0.906], [9.936, 10.14, 10.497], [6.85, 0.332, 2.089], [10.669, 5.053, 4.693], [2.453, 7.835, 9.626], [9.838, 1.268, 1.534], [6.821, 9.198, 5.92], [8.642, 7.504, 9.927], [7.378, 6.625, 7.905], [7.484, 5.058, 4.155], [2.967, 5.108, 4.575], [10.167, 10.176, 7.392], [2.084, 6.946, 6.577], [2.014, 4.764, 9.564], [7.053, 3.344, 1.79], [5.231, 8.856, 8.475], [0.161, 7.597, 3.76], [7.731, 1.065, 7.438], [3.964, 3.76, 6.746], [2.166, 1.326, 6.299], [1.288, 4.322, 6.996], [9.465, 9.411, 4.895], [9.809, 3.77, 9.251], [9.252, 4.955, 6.985], [9.91, 4.036, 2.137], [4.542, 1.361, 1.245], [3.347, 1.351, 3.718], [6.695, 8.296, 3.274], [1.498, 10.235, 1.905], [1.348, 3.015, 3.796], [1.582, 5.39, 1.921], [8.66, 2.537, 4.25], [10.736, 0.684, 4.088], [4.749, 0.801, 6.622], [3.368, 6.992, 1.11], [5.959, 2.479, 4.231], [4.464, 9.433, 0.96], [5.848, 6.785, 10.738], [8.543, 7.087, 5.416], [4.998, 3.828, 10.068], [10.196, 7.307, 7.611], [0.067, 1.387, 9.381], [7.683, 0.874, 10.329], [2.629, 9.917, 7.545], [10.353, 2.11, 6.885], [5.504, 5.724, 2.186], [4.139, 8.726, 5.983], [6.901, 3.741, 6.682], [10.487, 5.871, 10.543], [1.468, 2.231, 1.282], [2.332, 10.699, 10.259], [4.249, 7.674, 3.428], [7.858, 9.454, 8.341], [7.849, 4.838, 10.344], [5.122, 0.584, 9.138], [9.425, 9.309, 2.254], [5.668, 6.639, 5.508], [4.28, 6.183, 8.014], [4.92, 10.172, 4.165], [6.912, 9.254, 0.303], [1.533, 9.786, 5.072], [2.58, 2.488, 8.841], [3.78, 3.757, 2.211]], "Sn": [[5.419, 7.756, 1.681], [0.358, 9.557, 3.44], [2.563, 8.964, 0.558], [9.077, 5.774, 8.92], [3.749, 4.344, 8.667], [0.669, 0.652, 0.379], [3.504, 5.691, 2.795], [0.351, 0.465, 6.047], [1.636, 6.233, 0.002], [7.333, 5.602, 6.099], [5.251, 1.021, 3.07], [6.17, 4.725, 0.549], [6.786, 7.917, 9.403], [8.639, 7.958, 3.627], [5.727, 0.191, 0.193], [3.33, 7.984, 7.806], [3.199, 0.674, 8.548], [0.638, 3.121, 8.423], [9.084, 0.398, 8.839], [0.318, 5.995, 6.347], [8.479, 10.616, 1.082], [3.35, 10.569, 5.445], [6.22, 10.442, 7.427], [8.895, 8.632, 6.707], [10.336, 2.406, 3.16], [10.703, 5.759, 2.888]], "Zn": [[3.932, 5.821, 6.03], [9.43, 4.047, 0.336], [8.597, 2.85, 6.546], [5.429, 2.664, 6.161], [2.285, 3.426, 5.531], [9.79, 7.724, 0.566]]}}, "run_times": ["r²SCAN response to a field in our DFT code, 4 runs (99 atoms): 25 to 37 s each on one H100."]}